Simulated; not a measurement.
{"formula": "Pb4AtBr7", "space_group": "P3m1", "property": "relaxed structure and formation energy", "method": {"name": "r²SCAN+rVV10", "program": "dft", "known_error": "On layered crystals in our tests, it missed measured formation enthalpies by 0.08 eV per atom and volumes by 1.9% on average."}, "notes": ["A learned potential took the relaxation's first steps, and DFT finished it. No distortion of lower symmetry was looked for, except any that an order of spins or orbitals brings, so the crystal may be unstable against one.", "The values with spin–orbit coupling rest on a further run, with no atom moved. All the others leave it out. In our tests on four compounds of Pb, formation energies lay 0.12 eV per atom below measured enthalpies on average without the coupling, and 0.03 below with it.", "The hull is built from a list of measured and predicted phases of these elements, in the same method. Most of those were relaxed by a learned potential and then loosely by DFT, which in a few left the potential's cell as it was.", "A label such as Pb1 counts that element's sites, in the structure's order.", "Our list of phases has no other structure of this formula, so none was compared.", "Nearly all the compounds of At from which the hull is built are copies of like elements' compounds, so a missing competing phase is likelier than usual.", "Spin–orbit coupling, left out unless a result names it, is strong in At. In our r²SCAN tests it raised four astatides' formation energies by 0.2 eV per At atom, lowered KAtF₄'s by as much, and narrowed the astatides' gaps by up to 0.9 eV.", "Astatine has no stable isotope, so this crystal is radioactive.", "Without spin–orbit coupling, the gap in r²SCAN+rVV10 of a halide of Tl or Pb is typically about 10% too narrow.", "With spin–orbit coupling a gap in r²SCAN+rVV10 is usually too narrow, so it needn't be nearer the real one than the gap without."], "caution": "Some of these results are doubtful; see the notes after them.", "values": {"formation_energy_eV_per_atom": -0.957, "energy_above_hull_meV_per_atom": 38, "band_gap_eV": 2.29, "gap_is_direct": false, "least_direct_gap_eV": 2.38, "density_g_per_cm3": 6.11, "volume_Å3_per_atom": 36.22, "magnetic_order": "none", "formation_energy_with_spin_orbit_eV_per_atom": -0.855, "band_gap_with_spin_orbit_eV": 1.0, "least_direct_gap_with_spin_orbit_eV": 1.0, "dimensions_of_bonding": 2, "is_polar": true, "nearest_neighbours_Å": {"Pb–Br": 3.04, "Pb–At": 3.29}, "neighbours": {"Pb1, Pb2 and Pb4": "6 Br at 3.04 to 3.05 Å [PbBr₆ octahedron, angles 86 to 94°]", "Pb3": "3 Br at 3.04 Å and 3 At at 3.29 Å [PbBr₃At₃ octahedron, angles 85 to 94°]", "At": "3 Pb at 3.29 Å", "Br1, Br2, Br3, Br4, Br5, Br6 and Br7": "3 Pb at 3.04 to 3.05 Å"}, "lowest_mixture_of_other_formulas": [{"formula": "PbBr2", "space_group": "Pnma", "share_of_atoms": 0.875, "formation_energy_eV_per_atom": -1.055, "structure_is_from": "the Materials Project"}, {"formula": "PbAt2", "space_group": "R-3m", "share_of_atoms": 0.125, "formation_energy_eV_per_atom": -0.57, "structure_is_by_analogy": true}], "energy_above_that_mixture_meV_per_atom": 38}, "structure": {"cell": {"a": 4.443, "c": 25.43}, "sites": [["Pb", "1a", 0, 0, 0], ["Pb", "1a", 0, 0, 0.2441], ["Pb", "1b", "1/3", "2/3", 0.4864], ["Pb", "1b", "1/3", "2/3", 0.7569], ["At", "1c", "2/3", "1/3", 0.5674], ["Br", "1a", 0, 0, 0.4219], ["Br", "1a", 0, 0, 0.6917], ["Br", "1b", "1/3", "2/3", 0.179], ["Br", "1b", "1/3", "2/3", 0.935], ["Br", "1c", "2/3", "1/3", 0.0644], ["Br", "1c", "2/3", "1/3", 0.3082], ["Br", "1c", "2/3", "1/3", 0.821]], "relaxed_in": "r²SCAN+rVV10", "before_relaxation": {"source": "a guess, made by putting other elements into another crystal's structure, with its cell estimated from like compounds, by learned potentials and a fit to DFT's volumes", "space_group": "P3m1", "cell": {"a": 4.466, "c": 27.462}, "sites": [["Pb", "1a", 0, 0, 0], ["Pb", "1a", 0, 0, 0.2561], ["Pb", "1b", "1/3", "2/3", 0.4909], ["Pb", "1b", "1/3", "2/3", 0.7603], ["At", "1c", "2/3", "1/3", 0.5685], ["Br", "1a", 0, 0, 0.4319], ["Br", "1a", 0, 0, 0.6998], ["Br", "1b", "1/3", "2/3", 0.1957], ["Br", "1b", "1/3", "2/3", 0.9403], ["Br", "1c", "2/3", "1/3", 0.0604], ["Br", "1c", "2/3", "1/3", 0.3155], ["Br", "1c", "2/3", "1/3", 0.8202]]}}, "notes_on_the_results": {"notes": ["The crystal's relaxation moved far from the starting structure.", "Through their 6 Br, Pb1, Pb2 and Pb4 each share edges with 6 Pb. Through its 3 Br, Pb3 shares corners with 6 Pb (Pb–Br–Pb 94°). That count leaves out At.", "The strongest bonds, judged by their lengths, form layers, and the shortest contact between those is Br–Br at 3.86 Å.", "The formation energy is relative to fcc Pb, solid At₂ (a calculated form, as the solid has never been made) and solid Br₂.", "No moments survive from a start with parallel spins.", "The band gap is indirect, from a point near k = (0.1, 0.1, 0.47) to Γ. The least direct gap lies at a point near k = (0, 0.02, 0.02). Here k is in the reciprocal axes of the conventional cell."]}, "run_times": {"relaxation_and_ground_state": ["The learned potential PET-MAD, first guess at the structure, which DFT may not use (12 atoms): 12 s on 4 vCPUs (AMD EPYC).", "r²SCAN+rVV10 single point, 2 runs (12 atoms, 25 k-points): 69 s and 84 s (spin-polarised) on 4 vCPUs (Intel Xeon).", "r²SCAN+rVV10 relaxation (12 atoms, 25 k-points, 13 steps): 5.7 min on 4 vCPUs (Intel Xeon).", "r²SCAN+rVV10 relaxation (12 atoms, 144 k-points, 2 steps): 23 s on 16 vCPUs (AMD EPYC).", "r²SCAN+rVV10 single point with band energies, 3 runs (12 atoms, 25 k-points): from 22 s (bands at 27 k-points) to 44 s (bands at 51 k-points) on 16 vCPUs (Intel Xeon), summing to 92 s.", "r²SCAN+rVV10 single point with band energies, 3 runs (12 atoms, 25 k-points): from 62 s (bands at 6 k-points) to 74 s (bands at 12 k-points) on 4 vCPUs (Intel Xeon), summing to 3.5 min.", "r²SCAN+rVV10+SOC single point with band energies, 2 runs (12 atoms, 25 k-points): 87 s (bands at 12 k-points) and 6.0 min (with a search for the band edges over many further k-points) on 16 vCPUs (Intel Xeon).", "Together these used 3.3 vCPU-hours."]}}